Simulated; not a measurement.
{"property": "capture of carriers at a defect's level", "host": "tetragonal SrTiO₃", "formula": "SrTiO3", "space_group": "I4/mcm", "defect": "Pd on a site of Ti", "symbol": "Pd_Ti", "level": "(-1/-2)", "series": ["Capture at the levels of Pd_Ti in tetragonal SrTiO₃", "Capture at the (-1/-2) level of Pd_Ti in tetragonal SrTiO₃, alone and with a neighbouring defect", "Capture at the (-1/-2) level of defects on a site of Ti in tetragonal SrTiO₃", "Capture at the (-1/-2) level of Pd on a cation's site, in several hosts"], "method": "Every value is calculated by DFT, and not measured, in our plane-wave PAW DFT code. Each is under its method's name: the screened hybrid HSE06; DD-r²SCAN, which is r²SCAN with a share of 1/ε∞ = 0.177 of unscreened exact exchange; the middle-range hybrid HISS; or plain r²SCAN, whose gap is too narrow. The cell has 130 sites, on r²SCAN's lattice, with one mean-value k-point and smooth cutoffs centred on 510 eV (HSE06 and HISS) and 540 eV (DD-r²SCAN and r²SCAN). Each charge's start came from a search of many sites, shapes and spins in r²SCAN and HSE06. HSE06 relaxed those starts. To find two states that a downhill path joins, one charge's structure is then given the other charge and relaxed. Each method relaxed both states at those spins, and followed each along the line through the minima, with closed shells kept unpolarised. Lower electronic states were searched for at both minima's structures, and not at the other points. The points take a looser SCF tolerance than the default, which moved a test's energy by under 0.2 meV. Where the carrier leaves its orbital on the defect, the difference of the two curves is extended as a straight line. Levels have Kumagai and Oba's correction (Phys. Rev. B 89, 195205), and count from that method's own band edges. The ions beyond the cell are added, as a second vibration that a point charge displaces, to the relaxation energies, Huang–Rhys factors, light, barriers and cross-sections. Cross-sections follow Alkauskas, Yan and Van de Walle (Phys. Rev. B 90, 075202), on each method's anharmonic curves. All take HSE06's electron–phonon coupling with the bands within 26 meV of the edge, uncorrected for the cell's charge, and a point charge's Sommerfeld factor at HSE06's harmonic mean mass. That analysis is by our own code. There is no spin–orbit coupling, dispersion term, vibrational entropy or narrowing of the gap by vibrations.", "lab_check": {"result": "This kind missed most of the marks that were set before it was compared with measurements. Only its levels passed. The figures are HSE06's, mostly for Si, Ge and GaN, and no gate oxide or silicon nitride was checked.", "levels": "Passed in HSE06 and DD-r²SCAN, and missed in the other two. 55 of 57 were found, and missed by 0.13 eV on average (10% of the gap), and by up to 0.67. DD-r²SCAN's missed by 0.13, HISS's by 0.18 and r²SCAN's by 0.28. Differences within a host missed by 0.14 eV, which is 90% of their mean size, though those over 0.2 eV had the right sign in 93% of pairs. The only three in oxides (Ga₂O₃ and ZnO) were all about 0.4 eV too shallow (34 to 71% of their depth). HSE06's gaps of GaN and AlN are 8% too narrow, and the other hybrids' 5 to 16% too wide. Oxides' gaps may be further off.", "relaxation_energies": "Missed. 20 were too large by 0.17 eV on average (53% of the measured mean), as an offset and not a factor, and the other hybrids' were larger still. In GaN about 0.07 eV of that comes from how the measured ones are defined. Changes within a host were good to 28%, and those over 0.1 eV had the right sign in 96% of pairs. Ten phonon energies were 37% too low, largely as they leave out the ions beyond the cell.", "light": "Missed. All 16 energies were too low, by 0.45 eV on average (17%; DD-r²SCAN's missed by 12% and HISS's by 11%) and by up to 1.3 in ZnO, though changes over 0.2 eV within a host all had the right sign. Ten widths in GaN were within 11% on average, but their order was unreliable.", "cross_sections": "Missed badly. 30 of 44 got a value. The 16 that release under three times their relaxation energy were off by a median factor of 10, and by up to 10⁵. The other 14 were off by a median factor of about 6,000, and by up to 10¹⁰ or more, nearly all too low, as were all 7 at attractive centres.", "barriers": "Missed. The cross-sections' own had a value for only 11, which missed by 0.02 eV on average, or as much as their size. Of the 16 classical barriers on the curves, 8 were under 0.1 eV, and the rest were 0.12 to 2.3 eV. So a high barrier or a small cross-section here doesn't show that the real capture is slow."}, "known_error": "A random sample, of 69 levels of 25 defects, was repeated in HSE06 in a cell about twice as large, at one k-point. In gaps over 2 eV the levels moved by 0.3% of the gap on average, the relaxation energies by 1.5% of their mean and the barriers by 5% of theirs. In narrower gaps those were 1.3%, 7% and 27%, the last mostly in a few cases. Cross-sections typically moved under twofold, but at worst by over 10⁵ (in Ge). By the later, fuller set of those repeats, about one in nine distances between the minima, and one in seven Huang–Rhys factors, moved by 10% or more. Searching 26 crossings in all coordinates changed their barriers by about 20% of their mean, and lowered 5 by over 0.1 eV. In a small cell, VASP's HSE06 repeated 172 sums of the two relaxation energies to 0.3% of their mean in the wider gaps, and to 0.5% in the narrower. In one more it ended in another electronic state, and was 55% higher. A barrier that rests on an extended curve is rough. Searching 47 defects again, with three times the random moves, found a state that was over 0.1 eV lower at 5 of their 154 stable charges (3%), all in oxides.", "definitions": "Q is the mass-weighted distance along the straight line from the higher charge's minimum (x = 0) to the lower's (x = 1). A charge's relaxation energy is its energy at the other's structure above its own minimum. Its phonon energy is from the cell's curvature along Q about that minimum, and its Huang–Rhys factor counts the phonons in its relaxation. A barrier on the curves is the least classical energy at which the two states meet, with the carrier at its band's edge. Tunnelling or a crossing off the line can make a real activation energy far lower, and a repulsive centre's field adds to it. Marcus's is (released − λ)²/4λ, for the mean relaxation energy λ, where the two are within twofold. A capture is inverted if it releases more than the final charge's relaxation energy. Light's energies are vertical ones, between the level and that band's edge. They're given where they lie in the gap and both charges keep the carrier on the defect, and don't show that it glows. A width is at half height, for a Gaussian. It takes one vibration along the line for all those in the cell, and so is narrower than they would give wherever soft and stiff ones both take part. A cross-section is for direct capture by many phonons alone, into one final structure, and is the coefficient over √(3kT/m), with the density-of-states mass. It leaves out capture through excited or hydrogen-like states, other vibrations, Auger capture and light, so a real one can be far larger. The carrier is taken to be in its band, though many oxides trap holes by themselves. A host's atom between the sites, with an empty site beside it, has sometimes just swung aside by about 1 Å, with its bonds whole. A small v is a vacancy.", "notes_with_values_in_HSE06_unless_they_name_another_method": ["This host has a very soft polar vibration, so its values depend more than most on the cell and the lattice.", "Some of these results are doubtful; see the notes after them."], "band_gap_eV": {"HSE06": 3.35, "DD-r²SCAN": 3.75, "HISS": 4.06, "r²SCAN": 2.3}, "level_above_valence_band_eV": {"HSE06": 2.26, "DD-r²SCAN": 2.35, "HISS": 2.55, "r²SCAN": 1.79}, "distance_between_the_minima_u½Å": {"HSE06": 2.29, "DD-r²SCAN": 2.24, "HISS": 2.58, "r²SCAN": 2.58}, "longest_move_of_an_atom_Å": {"HSE06": 0.17, "DD-r²SCAN": 0.17, "HISS": 0.18, "r²SCAN": 0.17}, "part_of_each_relaxation_energy_from_ions_beyond_the_cell_eV": 0.31, "states": [{"charge": -1, "net_spin_μB": 1, "structure_in_HSE06": "One Pd lies on a 6-fold site of Ti, with 6 O at 1.99 to 2.13 Å.", "relaxation_energy_eV": {"HSE06": 1.17, "DD-r²SCAN": 1.17, "HISS": 1.32, "r²SCAN": 0.98}, "phonon_energy_meV": {"HSE06": 38, "DD-r²SCAN": 39, "HISS": 36, "r²SCAN": 30}, "Huang_Rhys_factor": {"HSE06": 26.0, "DD-r²SCAN": 26.0, "HISS": 31.0, "r²SCAN": 26.0}}, {"charge": -2, "net_spin_μB": 2, "structure_in_HSE06": "One Pd lies on a 6-fold site of Ti, with 6 O at 2.12 to 2.13 Å.", "relaxation_is_a_rough_one_from_an_extended_curve_in": "r²SCAN", "relaxation_energy_eV": {"HSE06": 1.23, "DD-r²SCAN": 1.24, "HISS": 1.39, "r²SCAN": 1.01}, "phonon_energy_meV": {"HSE06": 39, "DD-r²SCAN": 40, "HISS": 37, "r²SCAN": 31}, "Huang_Rhys_factor": {"HSE06": 27.0, "DD-r²SCAN": 27.0, "HISS": 32.0, "r²SCAN": 26.0}}], "electron_capture": {"reaction": "Pd_Ti(-1) + e⁻ → Pd_Ti(-2)", "centre": "repulsive", "energy_released_eV": {"HSE06": 1.1, "DD-r²SCAN": 1.4, "HISS": 1.51, "r²SCAN": 0.51}, "barrier_rests_on_an_extended_curve_in": "DD-r²SCAN", "barrier_on_the_curves_eV": {"HSE06": 0.0, "DD-r²SCAN": 0.01, "HISS": 0.0, "r²SCAN": 0.06}, "Marcus's_barrier_eV": {"HSE06": 0.0, "DD-r²SCAN": 0.01, "HISS": 0.0, "r²SCAN": 0.06}, "emitted_light_eV": {"DD-r²SCAN": 0.16, "HISS": 0.11}, "absorbed_light_that_frees_the_carrier_eV": {"HSE06": 2.27, "DD-r²SCAN": 2.57, "HISS": 2.82, "r²SCAN": 1.49}, "doubts_on_the_cross_section": "The coupling was taken at a minimum beyond the stretch over which the curves follow one orbital, so it may be another orbital's. The coupling is that of one of several orbitals of nearly the same energy, so the carrier's own may differ.", "direct_multiphonon_cross_section_at_300_K_cm²": {"HSE06": 3.2e-16, "DD-r²SCAN": 3.3e-16, "HISS": 4.4e-16, "r²SCAN": 4.8e-17}, "its_range_among_the_hybrids_in_decades": 0.1, "in_HSE06": {"coupling_eV_per_u½Å": 0.007, "coupling_taken_at": "Pd_Ti(-2)", "Sommerfeld_factor_at_300_K": 0.83, "coefficient_at_300_K_cm³_per_s": 3.7e-09, "cross_section_cm²": {"150 K": 4.7e-16, "450 K": 2.4e-16}, "its_activation_energy_near_300_K_eV": -0.02}}, "hole_capture": {"reaction": "Pd_Ti(-2) + h⁺ → Pd_Ti(-1)", "centre": "attractive", "energy_released_eV": {"HSE06": 2.26, "DD-r²SCAN": 2.35, "HISS": 2.55, "r²SCAN": 1.79}, "barrier_rests_on_an_extended_curve_in": "HSE06, DD-r²SCAN, HISS and r²SCAN", "Marcus's_barrier_eV": {"HSE06": 0.23, "DD-r²SCAN": 0.27, "HISS": 0.26, "r²SCAN": 0.16}, "emitted_light_eV": {"HSE06": 1.08, "DD-r²SCAN": 1.18, "HISS": 1.24, "r²SCAN": 0.81}, "its_width_at_0_K_eV": {"DD-r²SCAN": 0.54, "r²SCAN": 0.49}, "absorbed_light_that_frees_the_carrier_eV": {"DD-r²SCAN": 3.59, "HISS": 3.94}, "doubts_on_the_cross_section": "An attractive centre often captures much faster through its hydrogen-like states.", "direct_multiphonon_cross_section_at_300_K_cm²": {"HSE06": 2.1e-18, "DD-r²SCAN": 2.8e-19, "HISS": 8.1e-19, "r²SCAN": 1e-17}, "its_range_among_the_hybrids_in_decades": 0.9, "in_HSE06": {"coupling_eV_per_u½Å": 0.0044, "coupling_taken_at": "Pd_Ti(-1)", "Sommerfeld_factor_at_300_K": 1.7, "coefficient_at_300_K_cm³_per_s": 1.4e-11, "cross_section_cm²": {"150 K": 1.3e-18, "450 K": 4.4e-18}, "its_activation_energy_near_300_K_eV": 0.04}}, "agreement_between_methods": {"the_level_lies": {"in the gap's upper half": "HSE06, DD-r²SCAN, HISS and r²SCAN"}, "the_lower_barrier_on_the_curves_is": {"the electron's": "HSE06, DD-r²SCAN, HISS and r²SCAN"}, "the_electron's_capture_is": {"not inverted": "HSE06 and r²SCAN", "inverted": "DD-r²SCAN and HISS"}, "the_hole's_capture_is": {"inverted": "HSE06, DD-r²SCAN, HISS and r²SCAN"}, "range_of_λ_among_the_hybrids_as_percent_of_its_mean": 12}, "atoms_in_HSE06": {"orbital_that_takes_the_carrier": "By Löwdin's projections at x = 0.5 and one k-point, which can make like atoms differ, it has 49% on Pd1 (mostly d), 10% on O1 (mostly p), 9% on O2 (mostly p), 9% on O3 (mostly p) and 8% on O4 (mostly p), and 3% on the half of the atoms that is furthest from the defect.", "bonds_and_near_distances_that_change_most_Å_from_-1_to_-2": ["O1–Pd1 1.994 → 2.123", "O2–Pd1 2.002 → 2.125", "Ti1–O1 1.932 → 1.810", "Ti2–O3 1.931 → 1.812", "O3–Pd1 2.003 → 2.122", "Sr6–O1 2.880 → 2.996"], "columns": "atom | place at x = 0, in Å from the defect's middle | move to x = 1, in Å | moments at x = 0 and 1, in μB | Bader charges likewise", "nearest_atoms": ["Pd1 | 0.00 0.00 0.00 | 0.01 0.00 -0.01 | 0.62 1.36 | 1.37 1.12", "O1 | 1.30 -1.51 -0.03 | 0.03 -0.15 -0.07 | 0.01 0.08 | -1.25 -1.27", "O2 | -1.32 1.50 0.04 | -0.03 0.13 0.07 | 0.01 0.08 | -1.24 -1.26", "O3 | 0.05 0.11 -2.00 | -0.07 0.08 -0.12 | 0.02 0.08 | -1.25 -1.27", "O4 | -0.07 -0.12 2.01 | 0.05 -0.08 0.10 | 0.02 0.08 | -1.24 -1.26", "O5 | 1.59 1.41 0.16 | 0.02 -0.04 -0.02 | 0.11 0.08 | -1.25 -1.27", "O6 | -1.63 -1.38 -0.10 | -0.01 0.03 -0.01 | 0.11 0.08 | -1.25 -1.26", "Sr1 | -2.72 0.00 1.92 | 0.01 0.01 -0.01 | 0.00 0.00 | 1.64 1.64", "Sr2 | 0.03 -2.76 1.91 | 0.01 -0.01 -0.01 | 0.00 0.00 | 1.64 1.63", "Sr3 | 0.04 2.76 1.91 | 0.01 0.00 0.03 | 0.00 0.00 | 1.64 1.63", "Sr4 | -2.71 0.00 -1.99 | 0.00 0.01 -0.01 | 0.00 0.00 | 1.64 1.63", "Sr5 | 0.03 -2.74 -1.98 | -0.01 -0.02 -0.02 | 0.00 0.00 | 1.64 1.63", "Sr6 | 2.79 0.00 1.92 | 0.00 0.00 0.01 | 0.00 0.00 | 1.64 1.63", "Sr7 | 0.04 2.74 -1.99 | -0.01 0.01 0.00 | 0.00 0.00 | 1.64 1.63", "Ti1 | 2.80 -2.73 -0.05 | -0.01 0.00 -0.01 | 0.00 0.03 | 2.40 2.38", "Ti2 | 0.04 -0.01 -3.93 | 0.00 0.00 0.01 | 0.01 0.03 | 2.40 2.38"]}, "curves_in_HSE06": {"columns": "x | Q in u½Å | the cell's energy in eV above its own minimum, of Pd_Ti(-1) | of Pd_Ti(-2). Brackets mark a point that the curve leaves out, as one charge's electrons are changing their state there or before it, and a dash one that wasn't obtained.", "points": ["-1.61 | -3.69 | 2.616 | –", "-1.20 | -2.75 | 1.413 | –", "-0.80 | -1.83 | 0.610 | –", "-0.40 | -0.91 | 0.146 | (1.564)", "0.00 | 0.00 | 0.000 | 0.921", "0.25 | 0.57 | 0.056 | 0.521", "0.50 | 1.15 | 0.221 | 0.232", "0.75 | 1.72 | 0.493 | 0.058", "1.00 | 2.29 | (0.860) | 0.000", "1.39 | 3.18 | (1.342) | 0.142", "1.79 | 4.11 | – | 0.604", "2.20 | 5.05 | – | 1.406", "2.63 | 6.02 | – | 2.608"]}, "host_crystal": {"primitive_cell_Å": ["-5.5178 0.0000 0.0000", "0.0000 -5.5178 0.0000", "2.7589 2.7589 3.9129"], "supercell_matrix": [[-2, 1, 0], [-1, -1, 1], [2, 1, 3]], "nearest_image_Å": 12.3, "means_over_directions_in_r²SCAN": {"optical_permittivity": 5.65, "static_permittivity": 335.0, "mean_longitudinal_optical_phonon_meV": 91}, "masses_of_one_band_and_valley_in_HSE06": {"electron": {"density_of_states": 1.0, "harmonic_mean": 0.59}, "hole": {"density_of_states": 3.2, "harmonic_mean": 1.2}}}, "notes_on_the_results": {"notes_with_values_in_HSE06_unless_they_name_another_method": ["In HSE06 and HISS the carrier changes its orbital on the defect between the minima. The curves keep to one orbital, so barriers beyond that change are less sure.", "In the search for starts, HSE06's perfect cell of this host gained energy by distorting, and a defect's two charges may take unequal parts of that gain."]}, "run_times": ["HSE06 relaxation and search for lower electronic states in our DFT code, 3 runs (130 atoms): 27 to 34 s each on one H100.", "HSE06 in our DFT code: both charges' relaxations, the points of both curves, and the searches for lower electronic states (130 atoms): 200 s on one H100.", "HSE06 relaxation of the perfect supercell, and band edges in the primitive cell, in our DFT code (130 atoms): 22 s on one H100.", "HSE06 electron–phonon couplings with the band edges in our DFT code (130 atoms): 139 s on one H100.", "DD-r²SCAN in our DFT code: both charges' relaxations, the points of both curves, and the searches for lower electronic states (130 atoms): 255 s on one H100.", "DD-r²SCAN relaxation of the perfect supercell, and band edges in the primitive cell, in our DFT code (130 atoms): 32 s on one H100.", "HISS in our DFT code: both charges' relaxations, the points of both curves, and the searches for lower electronic states (130 atoms): 289 s on one H100.", "HISS relaxation of the perfect supercell, and band edges in the primitive cell, in our DFT code (130 atoms): 38 s on one H100.", "r²SCAN in our DFT code: both charges' relaxations, the points of both curves, and the searches for lower electronic states (130 atoms): 988 s on 32 vCPUs (AMD EPYC 9755).", "r²SCAN relaxation of the perfect supercell, and band edges in the primitive cell, in our DFT code (130 atoms): 18 s on 32 vCPUs (Intel Xeon)."]}